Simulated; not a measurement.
{"formula": "Mg2RuIrP2", "space_group": "Ibam", "property": "Mössbauer parameters", "of": {"nucleus": "193Ir"}, "method": {"name": "r²SCAN", "program": "dft", "known_error": "These runs use's own PAW data, which differ from the ground state's."}, "notes": ["Spin–orbit coupling is left out, which can move the gradients at and beside Ir. In our tests it moved some heavy elements' by next to nothing, and Bi's in Bi₂Se₃ by over half."], "values": {"sites": {"Ir": {"isomer_shift_mm_per_s": -0.58, "quadrupole_splitting_mm_per_s": 0.79, "Vzz_1e21_V_per_m2": 5.02, "asymmetry": 0.36, "Vzz_axis": "along c"}}}, "structure": {"cell": {"a": 5.654, "b": 11.795, "c": 5.648}, "sites": [["Mg", "8j", 0.2458, 0.3343, 0], ["Ru", "4a", 0, 0, 0.25], ["Ir", "4b", 0.5, 0, 0.25], ["P", "8j", 0.2386, 0.1142, 0]], "relaxed_in": "r²SCAN", "starting_structure": "a calculated one from the Alexandria database"}, "ground_state": {"method": "r²SCAN", "program": "dft", "energy_above_hull_meV_per_atom": 111, "magnetic_order": "none"}, "notes_on_the_results": {"notes": ["The parameters are for atoms at rest. Velocities are for the γ ray of 73 keV. The splitting has the sign of eQVzz, for the ground level's tabulated quadrupole moment Q of +751 mb (Stone, IAEA, INDC(NDS)-0833, 2021).", "By Löwdin's projections in the DFT code, Ir's d orbitals hold 8.25 electrons, and dxy + dx²−y² − (dxz + dyz)/2 − dz² is +0.11, with z along the axis of Vzz. These counts move charge from anions to cations, so they compare only between sites with like neighbours, and to about 0.03 electron. A positive imbalance makes Vzz more positive, but uneven p orbitals, which aren't counted, often outweigh it.", "The isomer shift is against Ir metal, from the density at the nucleus by a straight line that is fitted to the measured shifts of 7 sites. So few sites make the known error itself unsure, and five of them are complex ions, which we calculated in salts of our own choice."]}, "run_times": {"this_property": ["r²SCAN single point with electric field gradients (12 atoms, 1,024 k-points): 1.8 min on 4 vCPUs (Intel Xeon).", "r²SCAN single point with electric field gradients on a coarser k-mesh as a check (12 atoms, 600 k-points): 53 s on 4 vCPUs (Intel Xeon).", "r²SCAN single point (12 atoms, 600 k-points): 9 s on 16 vCPUs (AMD EPYC).", "Together these used 13 vCPU-minutes."]}}